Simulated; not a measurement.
{"subject": "Segregation of B in place of Si to the Σ5 (210)[001] symmetric tilt boundary of NiSi2 (fluorite)", "series": ["Guests in place of Si at the Σ5 (210)[001] symmetric tilt boundary of NiSi2 (fluorite), in which the guest changes", "B in place of Si at the grain boundaries of NiSi2 (fluorite), in which the boundary changes"], "method": "Plane-wave PAW r²SCAN, at a cutoff of 480 eV, with no spin–orbit coupling, zero-point energy or entropy. The periodic cell has 252 sites and one guest for every 1.30 nm² of the boundary, 10.8 Å from its images. Its size is fixed, and its second boundary, whose atoms are held, is 12.9 Å away. The learned potential PET-MAD proposed forms at the boundary from 115 starts. r²SCAN relaxed 7 of those forms, mostly the likeliest to be lowest. The perfect crystal, in a cell of 96 sites, was searched likewise. Throughout, the perfect crystal included, the guest replaces one Si atom. It may prefer another sort of site, which isn't compared here. A guest beside a vacancy wasn't tried, and a large one may lie lower there. Relaxations ran to 0.015 eV/Å, looser than the program's default, on 3 k-points with a Gaussian smearing of 0.25 eV. Each energy is a single point on 19 k-points, at a smearing of 0.15 eV, with a search for lower electronic states, extrapolated to no smearing. In those the program solves a few k-points and interpolates to the rest, which isn't its default, and the search's trials take a coarser mesh. The other cells' meshes are about as dense. The other methods are such single points on r²SCAN's lowest structures, scaled to their own volume of NiSi2: PBEsol (360 eV, lengths × 1.0007) and RPBE (360 eV, lengths × 1.0174). Neighbours are an element's atoms up to 1.25 times as far as its nearest. A segregation energy is a form's energy less that of the guest's lowest form in the perfect crystal, so a negative one means that the boundary binds it. Whether the guest would dissolve or precipitate isn't tested.", "known_errors": "In our tests on 6 cases in conducting compounds, twice the area moved the lowest segregation energy by 0.03 eV on average (3% of the mean size, and at most 0.05 eV), and the change in the work of separation by 0.02 eV on average (2% of the mean size, and at most 0.03 eV). Harder searches on other potentials found a form over 0.05 eV lower, in the bulk or at the boundary, in 1 of 20 random cases, and on the faces in 1 of 20. The wider cells were of NiAl, RuAl and TiN, the searches were in those, ZrN and TaN, and neither had a silicide or an antisite. ", "lab_check": "Too few measurements could be compared to pass or fail our segregation energies in conducting compounds. Against the only one, a loosely measured free energy in NiAl, r²SCAN bound the guest too strongly, by 438% of the measured size.", "clean_boundary": {"method": "r²SCAN", "crystal": "fluorite", "sigma": 5, "disorientation_deg": 36.87, "energy_J_m2": 0.953, "excess_volume_A": 0.22, "roomiest_hole_radius_A": 2.45, "roomiest_hole_radius_in_the_bulk_A": 2.33, "repeat_in_coincidence_cells": 2, "found_by": "A search of 6,243 trials on interatomic potentials, ranked by the learned PET-MAD, varied the grains' slide, the boundary's number of atoms and its repeat, at the crystal's composition. r²SCAN relaxed the lowest candidates, and this is the lowest of those that ended soundly, or the simplest that ties with it. Another form lies within 3% of its energy."}, "in_the_perfect_crystal": [{"form": "in place of Si", "r²SCAN": {"site_without_the_guest": {"neighbours": "4 Ni at a mean 2.33 Å and 6 Si at a mean 2.69 Å", "Voronoi_volume_A3": 14.0}, "guest_to_neighbours_A": {"Ni": [2.27, 2.27, 2.27, 2.27], "Si": [2.63, 2.63, 2.64, 2.64, 2.64, 2.64]}, "guest_Voronoi_volume_A3": 13.1, "largest_move_of_the_host_A": 0.06, "guest_Bader_charge_e": -0.14}}], "at_the_boundary": [{"form": "off its site, 0.2 Å from the plane, with one Si site left empty 1.8 Å away", "such_places_per_nm2": 1.54, "r²SCAN": {"site_without_the_guest": {"neighbours": "3 Ni at a mean 2.36 Å and 4 Si at a mean 2.53 Å", "Voronoi_volume_A3": 15.1}, "guest_off_that_site_A": 1.76, "guest_to_neighbours_A": {"Si": [2.0, 2.04, 2.05, 2.18], "Ni": [2.25, 2.45]}, "guest_Voronoi_volume_A3": 12.3, "largest_move_of_the_host_A": 0.28, "guest_Bader_charge_e": -1.83, "segregation_energy_eV": -1.16}}, {"form": "in place of Si, 0.5 Å from the plane", "such_places_per_nm2": 1.54, "r²SCAN": {"site_without_the_guest": {"neighbours": "4 Ni at a mean 2.41 Å and 5 Si at a mean 2.62 Å", "Voronoi_volume_A3": 14.2}, "guest_off_that_site_A": 1.44, "guest_to_neighbours_A": {"Ni": [1.98], "Si": [2.02, 2.05, 2.12, 2.16]}, "guest_Voronoi_volume_A3": 12.7, "largest_move_of_the_host_A": 0.26, "guest_Bader_charge_e": -1.69, "segregation_energy_eV": -0.77}}, {"form": "in place of Si, 0.5 Å from the plane (the roomiest site)", "such_places_per_nm2": 1.54, "r²SCAN": {"site_without_the_guest": {"neighbours": "1 Ni at a mean 2.24 Å and 4 Si at a mean 2.42 Å", "Voronoi_volume_A3": 16.6}, "guest_to_neighbours_A": {"Si": [2.1, 2.13, 2.13, 2.16], "Ni": [2.25]}, "guest_Voronoi_volume_A3": 13.4, "largest_move_of_the_host_A": 0.22, "guest_Bader_charge_e": -1.34, "segregation_energy_eV": -0.67}}, {"form": "in place of Si, 1.9 Å from the plane", "such_places_per_nm2": 1.54, "r²SCAN": {"site_without_the_guest": {"neighbours": "4 Ni at a mean 2.41 Å and 6 Si at a mean 2.69 Å", "Voronoi_volume_A3": 14.2}, "guest_off_that_site_A": 0.45, "guest_to_neighbours_A": {"Ni": [2.09, 2.14, 2.18], "Si": [2.26, 2.27, 2.31, 2.73]}, "guest_Voronoi_volume_A3": 12.1, "largest_move_of_the_host_A": 0.44, "guest_Bader_charge_e": -0.39, "segregation_energy_eV": -0.42}}, {"form": "in place of Si, 0.2 Å from the plane", "such_places_per_nm2": 1.54, "r²SCAN": {"site_without_the_guest": {"neighbours": "3 Ni at a mean 2.33 Å and 6 Si at a mean 2.62 Å", "Voronoi_volume_A3": 14.2}, "guest_to_neighbours_A": {"Si": [2.13, 2.26, 2.27], "Ni": [2.2, 2.23, 2.33]}, "guest_Voronoi_volume_A3": 12.3, "largest_move_of_the_host_A": 0.26, "guest_Bader_charge_e": -0.65, "segregation_energy_eV": -0.4}}, {"form": "in place of Si, on the plane", "such_places_per_nm2": 1.54, "r²SCAN": {"site_without_the_guest": {"neighbours": "3 Ni at a mean 2.29 Å and 6 Si at a mean 2.62 Å", "Voronoi_volume_A3": 14.1}, "guest_to_neighbours_A": {"Si": [2.14, 2.3, 2.4, 2.55], "Ni": [2.14, 2.21, 2.23]}, "guest_Voronoi_volume_A3": 12.1, "largest_move_of_the_host_A": 0.45, "guest_Bader_charge_e": -0.52, "segregation_energy_eV": -0.39}}, {"form": "in place of Si, 3.3 Å from the plane (the tightest site)", "such_places_per_nm2": 1.54, "r²SCAN": {"site_without_the_guest": {"neighbours": "4 Ni at a mean 2.31 Å and 6 Si at a mean 2.69 Å", "Voronoi_volume_A3": 13.8}, "guest_to_neighbours_A": {"Ni": [2.13, 2.19, 2.3, 2.32], "Si": [2.37, 2.52, 2.59, 2.65, 2.82, 2.95]}, "guest_Voronoi_volume_A3": 12.6, "largest_move_of_the_host_A": 0.19, "guest_Bader_charge_e": -0.16, "segregation_energy_eV": -0.01}}], "lowest_form": {"segregation_energy_eV": {"r²SCAN": -1.16, "PBEsol": -0.9, "RPBE": -1.1}, "agreement": "The methods agree on the sign. In r²SCAN, PBEsol and RPBE the boundary binds the guest. They span 0.26 eV, or 22% of the largest."}, "cohesion": {"method": "The cell is parted at the weakest cut that was found for the clean boundary (others may be as weak) by 13 Å of vacuum, with a dipole correction, and relaxed. The change in the work of separation is the guest's energy on the faces less that in its lowest form at the boundary (Rice and Wang's measure), so a positive one strengthens it and a negative one embrittles it. This is ideal brittle parting, with no plasticity, and it matters only as far as the guest gathers there. r²SCAN relaxed 6 of the potential's forms on the faces.", "lab_check": "Too few measurements could be compared to pass or fail our changes to cohesion in conducting compounds. r²SCAN had the right sign for 0 of 2 guests that mechanical tests find to strengthen NiAl's boundaries, or for 2 of 2 with the guest left where the cut finds it. No other compound was checked.", "doubts": ["Some of these results are doubtful; see the notes after them."], "with_the_guest_in_its_lowest_form_on_or_just_under_either_face": {"form": "in place of Si, 0.7 Å beneath the outermost plane of a face, though open to the vacuum", "r²SCAN": {"site_without_the_guest": {"neighbours": "2 Ni at a mean 2.29 Å and 3 Si at a mean 2.51 Å"}, "guest_off_that_site_A": 0.73, "guest_to_neighbours_A": {"Ni": [2.02, 2.03], "Si": [2.04, 2.12, 2.14]}, "largest_move_of_the_host_A": 0.15, "guest_Bader_charge_e": -1.16, "change_in_work_function_eV": 0.08, "segregation_energy_eV": -0.74}, "change_in_work_of_separation_eV_per_guest": {"r²SCAN": 0.41, "PBEsol": 0.14, "RPBE": 0.26}, "at_this_coverage": {"r²SCAN": {"J_m2": 0.05, "percent_of_the_clean_work": 2.4}}, "agreement": "The methods agree on the sign. In r²SCAN, PBEsol and RPBE it raises the work of separation of the boundary. They span 0.27 eV, or 66% of the largest."}, "with_the_guest_left_where_that_cut_finds_it": {"form": "0.7 Å beneath the outermost plane of a face that ends in Si, though open to the vacuum, with one Si site left empty on the other face", "r²SCAN": {"site_without_the_guest": {"neighbours": "2 Ni at a mean 2.36 Å and 3 Si at a mean 2.53 Å"}, "guest_to_neighbours_A": {"Ni": [1.94, 2.4], "Si": [1.95, 2.01, 2.16]}, "largest_move_of_the_host_A": 0.54, "guest_Bader_charge_e": -1.57, "change_in_work_function_eV": -0.03, "segregation_energy_eV": -0.35}, "change_in_work_of_separation_eV_per_guest": {"r²SCAN": 0.8, "PBEsol": 0.48, "RPBE": 0.41}, "at_this_coverage": {"r²SCAN": {"J_m2": 0.1, "percent_of_the_clean_work": 4.6}}, "agreement": "The methods agree on the sign. In r²SCAN, PBEsol and RPBE it raises the work of this parting, which isn't the easiest. They span 0.39 eV, or 49% of the largest."}, "notes_on_the_results": {"doubts": ["Relaxed again without the guest, the host of the lowest form on the faces ends in another form, 0.18 eV below the clean parted cell in r²SCAN. The guest's energies there count from that host. If it takes that form only once the guest has gone, they're too high by as much."]}}, "structure": {"about": "The lowest form at the boundary, relaxed in r²SCAN, in Å, from the guest outwards. The boundary is normal to z.", "cell": [[10.772, 0.0, 0.0], [5.386, 12.044, 0.0], [0.0, 0.0, 25.739]], "atoms": "B 0.00 0.00 0.00; Si -1.19 0.74 1.43; Si 1.81 0.61 -0.72; Si -1.13 -1.69 0.26; Si 1.42 -1.59 0.45; Ni 1.49 0.61 1.56; Ni 0.08 1.00 -2.24; Si -1.28 -0.74 -3.02; Ni -2.59 -1.64 -1.45; Ni 2.78 -1.38 -1.39; Si -1.36 2.72 -1.56; Si 1.43 -0.72 -3.06; Ni -2.57 -1.21 2.05; Ni -0.03 1.19 3.40; Si 1.45 2.87 -1.72; Ni -2.53 2.55 0.72; Ni 0.23 -3.65 0.58; Ni 2.82 2.48 0.34; Si 1.40 -3.13 -1.74; Ni 2.89 -1.39 2.20; Si -1.09 -3.37 -1.64; Si 1.48 2.76 2.50; Si 1.44 -0.57 3.78; Si -3.78 0.73 1.44; Si -1.20 -3.02 2.53; Si -1.30 -0.62 3.88; Si 3.84 0.66 1.51; Si -1.24 2.99 2.68; Si 1.43 -3.07 2.64; Si -4.02 -1.73 0.29; Ni 0.09 -2.57 -3.58; Si 4.19 -1.70 0.37; Si -1.22 1.66 -4.08; Si 1.45 4.34 0.35; Si 1.41 1.67 -4.13; Si -1.27 4.49 0.52; Ni -0.02 4.62 -1.38; Si -3.90 -0.73 -3.02; Si -3.82 2.76 -1.66; Ni 0.05 -2.43 4.39; Ni 0.23 4.67 2.24; Si 4.18 -0.69 -3.02; Si 4.14 2.80 -1.71; Si 5.43 0.30 -0.28; Ni -2.58 -0.08 -4.89; Si -3.95 -0.61 3.82; Si -4.06 -3.36 -1.69; Si 1.41 1.81 5.07; Si -1.30 1.82 5.12; Si -3.98 -3.02 2.51; Ni 2.80 -0.07 -4.85; Si -3.95 3.00 2.62; Ni -2.57 3.46 -3.58; Si 1.21 -5.43 -0.82; Si -1.13 -5.32 1.49; Si 4.10 2.98 2.52; Ni 2.77 3.45 -3.54; Si 4.15 -0.62 3.90; Si -1.25 -1.91 -5.36; Si 1.46 -1.90 -5.36; Si 1.70 -5.44 1.49; Si -3.93 1.68 -4.17; Si 4.12 4.38 0.32; Ni -2.57 -4.97 -2.37; Si 4.17 1.68 -4.13; Ni 5.55 1.07 -2.37; Ni 2.78 -4.92 -2.40; Si -1.26 -4.37 -4.18; Si 1.45 -4.33 -4.22; Si -1.27 5.31 -3.07; Si 1.42 5.32 -3.00; Ni -2.67 0.01 5.68; Ni 2.80 3.55 4.36; Ni -2.64 3.59 4.44; Si -2.69 -5.72 -0.27; Ni 2.77 0.02 5.69; Ni -2.62 -4.78 3.24; Ni 0.10 2.31 -5.94; Ni 5.46 1.20 3.22; Ni -5.34 -3.64 0.33; Ni 2.69 -4.84 3.44; Si -1.29 -1.80 6.21; Si 1.41 -1.78 6.20; Si -4.00 1.81 5.05; Si -1.30 -4.20 5.06; Si -1.24 0.54 -6.62; Si -1.25 5.43 3.83; Si 4.13 1.79 5.04; Si 1.38 -4.20 5.12; Si 1.46 0.56 -6.62; Si 1.47 5.42 3.93; Si -1.23 4.11 -5.35; Ni -5.28 -2.56 -3.58; Si 1.44 4.11 -5.34; Si -3.94 -1.90 -5.37; Si -4.22 -5.35 1.54; Si 4.14 -1.90 -5.36; Si -3.91 -4.34 -4.15; Ni 0.15 -1.28 -7.13; Ni -5.27 -2.46 4.35; Ni 0.08 2.45 6.89; Si 4.15 5.28 -3.01; Ni 5.58 4.62 -1.39; Ni -2.60 -3.71 -5.97; Si -6.59 -3.15 -1.76; Ni 2.78 -3.69 -6.01; Si -1.29 0.65 7.45; Si -3.99 -1.83 6.21; Ni 5.48 4.84 2.17; Si 1.44 4.19 6.21; Si -1.27 4.23 6.23; Si 1.42 0.64 7.49; Si 4.13 -1.82 6.19; Si -3.95 -4.22 5.06; Ni 0.10 5.96 -4.86; Si -3.94 0.53 -6.64; Si -6.60 -3.27 2.51; Si 4.11 0.56 -6.64; Si 4.10 5.44 3.89; Si 4.11 4.10 -5.35; Ni 0.05 -1.18 7.97; Si 6.89 4.37 0.42; Ni -2.63 -3.60 6.87; Ni 2.77 -3.57 6.88; Ni 0.01 -6.00 5.74; Si -1.22 2.94 -7.77; Si -1.22 -3.07 -7.73; Ni 5.47 2.31 -5.96; Si 1.40 2.96 -7.78; Si -3.99 0.63 7.47; Si -6.51 -5.44 -0.69; Si 1.46 -3.07 -7.81; Si 4.09 4.19 6.22; Si 4.09 0.62 7.50; Si -1.25 -5.50 -6.65; Si 1.45 -5.49 -6.63; Ni -6.64 -5.45 1.58; Ni -2.59 1.19 -8.44; Ni -2.54 4.74 -7.13; Si -6.65 -4.31 -4.21; Ni 2.73 1.21 -8.48; Ni -5.31 -1.27 -7.15; Si -1.24 -0.63 -8.89; Ni 2.76 4.75 -7.15; Ni 5.45 2.42 6.86; Si 1.42 -0.64 -8.99; Si -3.92 2.94 -7.73; Si 6.86 5.28 -3.10; Si -3.96 -3.07 -7.76; Si -1.29 -2.97 8.65; Si 4.12 2.95 -7.76; Si 1.42 -2.94 8.69; Si -1.27 3.08 8.69; Si 1.41 -5.36 7.48; Si -1.30 -5.39 7.50; Si 1.39 3.05 8.72; Si -6.65 -4.20 5.09; Ni 5.49 5.91 -4.88; Si -3.97 -5.46 -6.65; Si 6.78 5.41 3.97; Si 6.85 4.08 -5.37; Ni -5.32 -1.21 7.98; Ni -2.62 1.28 9.24; Ni -2.64 4.84 7.99; Ni 2.76 4.80 8.00; Ni 0.10 -4.84 -8.44; Ni 2.76 1.26 9.30; Ni -5.30 -6.00 5.71; Si 4.09 -0.62 -8.94; Si -1.30 -0.54 9.76; Si -3.98 -0.66 -9.04; Si 1.38 -0.56 9.86; Si -3.97 -2.99 8.66; Si -3.98 3.04 8.65; Ni -2.54 -2.43 -9.42; Si 4.11 3.02 8.66; Si -3.98 -5.40 7.52; Si 6.78 4.22 6.24; Ni 0.08 3.57 -9.61; Ni 2.78 -2.44 -9.63; Ni 0.07 -4.73 9.26; Si -1.32 1.82 -10.28; Si 1.40 5.40 -8.94; Si -1.27 5.38 -8.99; Si -3.95 -0.59 9.78; Si 1.45 1.79 -10.33; Si 4.12 -0.59 9.86; Si -6.67 -3.05 -7.81; Ni 0.02 -0.02 -10.72; Si -6.62 -5.46 -6.64; Ni -2.62 -2.38 10.47; Ni 2.73 -2.34 10.49; Si -3.97 1.82 -10.21; Si -1.28 -4.20 -10.21; Ni 0.04 3.68 10.49; Ni -5.34 -4.81 -8.49; Si 1.37 -4.20 -10.28; Si 4.10 5.36 -9.04; Si 4.06 1.99 -10.34; Si 1.42 5.43 9.87; Si -1.31 5.47 9.87; Si -6.66 -5.38 7.50; Si -6.69 -2.96 8.72; Si 1.44 1.95 11.17; Si -1.36 1.99 11.17; Ni -0.03 0.12 11.50; Ni 5.54 3.59 -9.42; Si -1.54 -1.83 -11.35; Si 1.27 -1.92 -11.38; Ni -5.32 -4.76 9.31; Si -4.01 -4.03 -10.34; Ni 5.35 0.11 -10.65; Si 4.13 5.44 9.78; Si -1.18 -4.14 11.14; Si -3.88 1.88 11.14; Si 1.34 -4.03 11.17; Si 4.07 1.85 11.12; Ni -4.00 -1.86 -11.28; Si 1.70 4.09 -11.34; Si -1.42 4.10 -11.38; Si -1.08 -1.85 12.08; Si 4.40 -1.93 -11.34; Ni 5.46 3.64 10.47; Si 6.84 5.38 -8.90; Ni -2.73 -5.91 -10.65; Si -4.01 -4.17 11.12; Si -1.43 0.47 -12.48; Ni -2.67 6.00 -10.72; Ni -5.21 0.11 11.49; Si 1.45 0.40 -12.54; Ni 4.08 4.16 -11.28; Ni -0.07 -3.59 -12.23; Ni -2.76 2.43 -12.23; Si -3.90 0.28 -12.36; Si -6.63 -4.23 -10.33; Si -4.12 -1.88 12.19; Si 2.84 -1.59 12.61; Ni 2.78 2.32 -12.55; Si 6.78 5.48 9.77; Ni -2.52 -5.91 11.49; Si 4.09 0.41 -12.52; Ni 2.67 -5.90 11.50; Si 0.15 4.43 12.61; Si 3.96 4.14 12.19; Si -6.64 -4.07 11.17; Si -1.20 -5.74 -12.36; Si 1.26 -5.56 -12.48; Si 6.54 4.19 -11.35; Ni -5.30 -3.70 -12.55; Si -3.99 -5.61 -12.52; Si 7.00 4.17 12.08; Si -6.62 -5.62 -12.54"}, "run_times": ["relaxations with the learned potential PET-MAD, which propose the guest's sites, 3 runs (96 to 252 atoms): 60 to 1,163 s each on 16 vCPUs (AMD EPYC).", "r²SCAN relaxation, 2 runs (96 atoms): 52 to 81 s each on 8 vCPUs (AMD EPYC).", "r²SCAN single point, with a search for lower electronic states, in the DFT code, 2 runs (96 atoms): 416 to 467 s each on 8 vCPUs (AMD EPYC).", "PBEsol stresses of the perfect crystal, for its lattice, in the DFT code (3 atoms): 6 s on 16 vCPUs (AMD EPYC).", "PBEsol single point, with a search for lower electronic states, in the DFT code, 2 runs (96 atoms): 155 to 172 s each on 8 vCPUs (AMD EPYC).", "RPBE stresses of the perfect crystal, for its lattice, in the DFT code (3 atoms): 6 s on 16 vCPUs (AMD EPYC).", "RPBE single point, with a search for lower electronic states, in the DFT code, 2 runs (96 atoms): 180 to 210 s each on 8 vCPUs (AMD EPYC).", "r²SCAN relaxation, 8 runs (252 atoms): 16 to 30 s each on one H200.", "r²SCAN relaxation, 13 runs (252 atoms): 187 to 945 s each on 16 vCPUs (AMD EPYC, Intel Xeon).", "r²SCAN single point, with a search for lower electronic states, in the DFT code, 7 runs (252 atoms): 54 to 89 s each on one H200.", "r²SCAN single point, with a search for lower electronic states, in the DFT code, 7 runs (252 atoms): 761 to 1,130 s each on 32 vCPUs (AMD EPYC).", "PBEsol single point, with a search for lower electronic states, in the DFT code (252 atoms): 825 s on 16 vCPUs (Intel Xeon).", "PBEsol single point, with a search for lower electronic states, in the DFT code, 5 runs (252 atoms): 28 to 43 s each on one H200.", "RPBE single point, with a search for lower electronic states, in the DFT code (252 atoms): 586 s on 16 vCPUs (Intel Xeon).", "RPBE single point, with a search for lower electronic states, in the DFT code (252 atoms): 31 s on one H100.", "RPBE single point, with a search for lower electronic states, in the DFT code, 4 runs (252 atoms): 36 to 41 s each on one H200."]}